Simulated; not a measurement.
{"formula": "Ca8Pd3Ag2", "space_group": "Cmmm", "property": "orbital make-up of the electronic states", "method": {"name": "r²SCAN, with Löwdin's projections of the states", "program": "our DFT code", "known_error": "In our tests on 61 crystals, our DFT code and VASP agreed within 0.05 eV on a centre and 1 point on a share nine times in ten, but another choice of orbitals often changes a share by 10 to 60% of itself, and typically moves a centre by 0.1 eV, or by 0.3 for an early metal's d and 0.7 for a metal's p."}, "notes": ["Our DFT code projects the states on free atoms' orbitals, made orthogonal by Löwdin's method, and our own script averages over energy, so counts and shares are approximate.", "A shell's centre is the mean energy of the middle 80% of its filled states, over all its element's atoms, and its marks are the means around their 10% and 90% points. Its count includes its share of the bonds, so a formally empty shell has one too.", "Energies are from the Fermi level, and states are counted down to −12 eV. A shell may have gaps between its marks, so its centre is a mean and needn't be a level. Weight in a distant band can pull a mark far out, and the centre too.", "Densities of states are of both spins, and are converged to about 5%, except beside narrow peaks and in dips. Those at the Fermi level are averaged over about 0.1 eV, so beside a steep edge they take in its tail.", "The empty d shell of Ca is projected on for the shares, and not for the counts.", "The d shell of Ca is wide enough to take in part of the neighbours' states, so its weight at the Fermi level can be too high."], "caution": "Some of these results are doubtful; see the notes after them.", "structure": {"cell": {"a": 10.096, "b": 14.39, "c": 5.066}, "sites": [["Ca", "4i", 0, 0.1197, 0], ["Ca", "4i", 0, 0.3815, 0], ["Ca", "8q", 0.2486, 0.3812, 0.5], ["Pd", "2c", 0.5, 0, 0.5], ["Pd", "4g", 0.2514, 0, 0], ["Ag", "4j", 0, 0.2522, 0.5]], "relaxed_in": "r²SCAN", "starting_structure": "a calculated one from the Alexandria database"}, "values": {"filled_shells": {"Pd 4d": {"electrons_per_atom": 9.7, "centre_eV": -2.96, "lower_mark_eV": -3.4, "upper_mark_eV": -2.5}, "Ag 4d": {"electrons_per_atom": 9.9, "centre_eV": -5.25, "lower_mark_eV": -5.3, "upper_mark_eV": -5.2}}, "states_at_the_fermi_level_per_eV_per_atom": 0.43, "mean_states_per_eV_per_atom_in_ranges_from_the_fermi_level": {"−1.5 to 0 eV": 0.42, "−0.3 to 0 eV": 0.45, "0 to 0.3 eV": 0.41, "0 to 1.5 eV": 0.76}, "shares_at_the_fermi_level_percent": {"Ca 3d": 46, "Pd 4d": 4, "Ag 4d": 1, "the rest": 49}, "states_at_the_fermi_level_per_eV_per_atom_of_its_element": {"Ca 3d": 0.33, "Pd 4d": 0.077, "Ag 4d": 0.02}}, "ground_state": {"method": "r²SCAN", "program": "our DFT code", "energy_above_hull_meV_per_atom": 82, "magnetic_order": "none"}, "notes_on_the_results": {"notes": ["Within 1.5 eV of the Fermi level the density of states, per eV and atom and averaged over about 0.1 eV, is highest (1.04) at +0.80 eV. Within 1.5 eV of the Fermi level it is lowest (0.29) at −0.60 eV.", "The rest of the states lies in shells that aren't named, such as most elements' outer s, or in no orbital, as between the atoms. At the Fermi level it is so large that the named shells are a poor description. Most metals' empty p shells aren't projected on, so their neighbours' counts and shares take in part of that weight."]}, "run_times": {"this_property": ["Our DFT code, r²SCAN single point with density of states, 2 runs (13 atoms, 175 k-points, 832-point k-mesh for the density of states): 27 to 53 s each on 16 vCPUs.", "Of these, the runs added for the analysis of the shells (methods run: r²SCAN) used 14 vCPU-minutes.", "Of these, the runs added for the analysis of the Fermi level (methods run: r²SCAN) used 7.2 vCPU-minutes.", "A calculation may also rest on runs that weren't added for it."]}}